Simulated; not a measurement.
{"formula": "MgPtAl", "space_group": "Pnma", "property": "surface energy and work function", "of": {"face": "(1 0 1)", "termination": "MgPt, with Mg at 0.33 Å beneath it as cut"}, "method": {"name": "r²SCAN on a slab", "program": "dft", "known_error": "In our r²SCAN tests, work functions were 0.2 eV too low on average and up to 0.7 (37 faces of 16 crystals), and five elements' mean surface energies within 21% of measurement; compounds' are untested."}, "notes": ["The surface stress is rough: in our test on one face of a metal, it went from 0.8 to 1.9 N/m with the mesh and the thickness.", "The cut breaks 14.8 Mg–Al (3.01 to 3.03 Å), 14.8 Mg–Pt (2.81 to 2.82 Å), 9.9 Mg–Mg (3.30 Å) and 4.9 Pt–Al (2.55 Å) bonds per nm², for the two new faces together.", "The slab is bare and stoichiometric. A learned potential (PET-OMat) chose its cut and starting positions, from which r²SCAN relaxed it. A reconstruction may have been missed, and no other thickness was tried.", "The values leave out spin–orbit coupling."], "values": {"surface_energy_J_per_m2": 1.18, "work_function_eV": 3.75, "tensile_surface_stress_averaged_over_directions_N_per_m": 1.0, "outer_atoms_move_out_from_slab_middle_A": {"Pt": -0.11, "Mg": -0.07}}, "structure": {"cell": {"a": 6.458, "b": 4.006, "c": 7.789}, "sites": [["Mg", "4c", 0.0334, 0.25, 0.1663], ["Pt", "4c", 0.271, 0.25, 0.8646], ["Al", "4c", 0.1464, 0.25, 0.5536]], "relaxed_in": "r²SCAN", "starting_structure": "a calculated one from the Open Quantum Materials Database", "slab": {"atoms": 36, "thickness_A": 14.9, "surface_cell": {"a": 4.01, "b": 10.12, "gamma": 90.0}}}, "ground_state": {"method": "r²SCAN", "program": "dft", "energy_above_hull_meV_per_atom": 0, "magnetic_order": "none"}, "run_times": {"this_property": ["The learned potential PET-OMat, first guess at the structure, which DFT may not use (12 atoms): 7 s on 4 vCPUs (AMD EPYC).", "The learned potential PET-OMat, screening and relaxations of candidate slabs, 3 runs (at most 112 atoms): from 37 s (1 face) to 3.2 min (13 faces) on 16 vCPUs, summing to 4.5 min.", "r²SCAN relaxation in a fixed cell, 3 runs (cell with vacuum, 4 steps): from 12 s (24 atoms, 45 k-points) to 51 s (36 atoms, 36 k-points) on 16 vCPUs, summing to 83 s.", "r²SCAN single point, 6 runs: from 11 s (12 atoms, 1,078 k-points) to 29 s (36 atoms, 84 k-points, cell with vacuum) on 16 vCPUs (AMD EPYC), summing to 1.9 min.", "Together these used 2.1 vCPU-hours.", "These runs were for 3 cuts of its faces together."]}}